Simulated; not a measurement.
{"formula": "WMoSi4", "space_group": "C2/m", "property": "Bader charges", "method": {"name": "r²SCAN, with Bader's analysis of the density", "program": "our DFT code", "known_error": "In our tests on over 100 crystals, our DFT code's and VASP's mean charges of an element differed by 0.01 e in the median, and by about 0.3 e at most, in perchlorates, where our DFT code's match a calculation with all the electrons."}, "notes": ["A Bader charge is not an oxidation state: in a salt it's usually smaller, and in an alloy it also counts how the atoms share the space.", "Our own script averages the atoms' charges, and gives any maximum of the density on a bond between two like atoms of a non-metal or metalloid to those atoms.", "Electrons between the atoms, as in an electride, count as an atom's unless the density has a maximum there.", "The values leave out spin–orbit coupling."], "values": {"mean_charges_e": {"W": 0.09, "Mo": 0.17, "Si": -0.06}, "mean_basin_volumes_Å3": {"W": 15.2, "Mo": 14.3, "Si": 12.7}}, "structure": {"cell": {"a": 8.445, "b": 3.206, "c": 6.413, "beta": 112.31}, "sites": [["W", "2a", 0, 0, 0], ["Mo", "2c", 0, 0, 0.5], ["Si", "4i", 0.3349, 0, 0.1678], ["Si", "4i", 0.3351, 0, 0.6672]], "relaxed_in": "r²SCAN", "starting_structure": "a calculated one from the Alexandria database"}, "ground_state": {"method": "r²SCAN", "program": "our DFT code", "energy_above_hull_meV_per_atom": 1, "magnetic_order": "none"}, "run_times": {"this_property": ["Our DFT code, r²SCAN single point with Bader charges (6 atoms, 1,152 k-points): 31 s on 4 vCPUs (AMD EPYC)."]}}